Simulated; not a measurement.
{"formula": "Cs2SiH5F", "space_group": "I4mm", "property": "band gap under pressure", "method": {"name": "r²SCAN, from cells of slightly less and more volume with the shape and atoms relaxed, at 0 K", "program": "dft", "known_error": "In our tests of r²SCAN on nine mostly stiff crystals without moments, the gap's dE/d ln V was on average 1.0 eV from the measured one and its dE/dP 7 meV per GPa, though a soft crystal's error per GPa can be many times that."}, "notes": ["The remaining notes are on the crystal's structure and ground state.", "The gap in r²SCAN is typically 20 to 30% too narrow, by our tests."], "values": {"gap_slope_with_pressure_meV_per_GPa": 168, "gap_slope_with_log_volume_eV": -2.93, "least_direct_gap_slope_with_log_volume_eV": -3.68, "hydrostatic_bulk_modulus_GPa": 17.4}, "structure": {"cell": {"a": 6.086, "c": 8.633}, "sites": [["Cs", "4b", 0, 0.5, 0], ["Si", "2a", 0, 0, 0.2408], ["H", "2a", 0, 0, 0.0573], ["H", "8c", 0.1847, 0.1847, 0.243], ["F", "2a", 0, 0, 0.4472]], "relaxed_in": "r²SCAN", "starting_structure": "a calculated one from the Alexandria database"}, "ground_state": {"method": "r²SCAN", "program": "dft", "energy_above_hull_meV_per_atom": 0, "band_gap_eV": 3.4, "magnetic_order": "none"}, "notes_on_the_results": {"notes": ["With 2% less and more volume (steps of 0.02 in ln V), and the shape and atoms relaxed, the pressure changes by +0.36 and −0.33 GPa, which is a bulk modulus of 17.4 GPa. Each 1% of volume changes a by 0.27% and c by 0.45%.", "The r²SCAN gap changes by +59 meV when squeezed and by −58 meV when stretched, so dE/d ln V is −2.93 eV and dE/dP is 168.3 meV per GPa.", "The least direct gap changes by +74 meV when squeezed and by −73 meV when stretched, so its dE/d ln V is −3.68 eV and its dE/dP is 211.4 meV per GPa."]}, "run_times": {"this_property": ["r²SCAN relaxation in a fixed cell, 5 runs (9 atoms, 6×6×6 k-mesh): from 13 s (1 step) to 25 s (5 steps) on 4 vCPUs (Intel Xeon), summing to 90 s.", "r²SCAN single point with band energies, 3 runs (9 atoms, 75 k-points, bands at 37 k-points): 8 to 11 s each on 4 vCPUs (Intel Xeon), summing to 30 s.", "Together these used 8.0 vCPU-minutes."]}}